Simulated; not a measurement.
{"formula": "Li3Al2", "space_group": "R-3m", "property": "relaxed structure and ground state", "method": {"name": "revPBE", "program": "dft", "in_general": "The crystal is relaxed with density functional theory in a plane-wave PAW code, using revPBE, a GGA functional, with spin. DFT starts from a learned potential's guess (PET-MAD or PET-OMat) where that lies near the starting structure, and from the starting structure too where the guess goes far. A few collinear magnetic orders are tried wherever a moment survives, and the relaxation keeps the starting symmetry unless such an order lowers it. All this is at 0 K, for perfectly ordered crystals, without zero-point energy, spin–orbit coupling, a Hubbard U or long-range dispersion forces."}, "structure": {"cell": {"a": 4.493, "c": 14.259}, "sites": [["Li", "3a", 0, 0, 0], ["Li", "6c", 0, 0, 0.4028], ["Al", "6c", 0, 0, 0.197]], "relaxed_in": "revPBE", "starting_structure": "a calculated one from the Materials Project", "before_relaxation": {"space_group": "R-3m", "cell": {"a": 4.434, "c": 14.119}, "sites": [["Li", "3a", 0, 0, 0], ["Li", "6c", 0, 0, 0.4022], ["Al", "6c", 0, 0, 0.1964]]}}, "values": {"volume_Å3_per_atom": 16.62, "density_g_per_cm3": 1.49, "formation_energy_eV_per_atom": -0.179, "band_gap_eV": 0.0, "magnetic_order": "none"}, "notes_on_the_results": {"notes": ["Relaxed Li₃Al₂: space group R-3m, 5 atoms in the primitive cell, 16.62 Å³ per atom, 1.49 g/cm³", "Neighbours: Li1 has 6 Li at 2.78 Å and 8 Al (2 at 2.81 and 6 at 3.24 Å). Li2 has 7 Al (3 at 2.76, 1 at 2.94 and 3 at 3.17 Å) and 7 Li (1 at 2.77, 3 at 2.78 and 3 at 3.26 Å). Al has 3 Al at 2.73 Å and 11 Li at 2.76 to 3.24 Å.", "Formation energy: −0.179 eV per atom, from bcc Li (space group Im-3m) and fcc Al (space group Fm-3m).", "Magnetism: no moments survive from a start with parallel spins.", "Band gap (revPBE): none, so it is a metal. The density of states at the Fermi level, averaged over about 0.1 eV, is 0.21 per eV per atom."]}, "run_times": {"this_calculation": ["revPBE single point, 4 runs (5 atoms): from 4 s (100 k-points, spin-polarised) to 6 s (11×11×11 k-mesh) on 4 vCPUs, summing to 19 s.", "revPBE relaxation, 2 runs (5 atoms): 7 s (675 k-points, 6 steps) and 8 s (11×11×11 k-mesh, 4 steps) on 4 vCPUs (Intel Xeon).", "revPBE single point with band energies (5 atoms, 675 k-points, bands at 292 k-points): 6 s on 4 vCPUs (Intel Xeon).", "Together these used 2.7 vCPU-minutes."]}}